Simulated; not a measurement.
{"molecule": "Zr(NMe2)3(OSiH3)", "what": "The cross section and rate for the ionisation of tris(dimethylamido)(siloxo)zirconium by electrons, with its polarisability, in the gas", "formula": "C6H21N3OSiZr", "ligands": {"NMe2": "dimethylamido", "OSiH3": "siloxo"}, "about": "Each species is calculated as one molecule in vacuum, in its lowest form found. Molecules are chosen to fill series, and some have never been made.", "series": ["The ions of M(NMe2)3(OSiH3), in the gas", "The ions of Zr(NMe2)3X, in the gas"], "method": {"structure": "The lowest form found of the neutral, a singlet, from starts that the learned potential OrbMol-v2 proposed. It was relaxed in ωB97X-D3(BJ), in PySCF.", "cross_section": "The binary-encounter-Bethe (BEB) model of Kim and Rudd (Phys. Rev. A 50, 3954), a formula with no fitted constant, on the binding and kinetic energies of Hartree–Fock orbitals from PySCF 2.15.1. Those are in def2-TZVP. The level with the largest share (58%) of the orbital that ωB97X-D3(BJ)'s ion lacks is moved to ωB97M-V's vertical ionisation energy, as is any that lies above that, and the others keep Hartree–Fock's energies, which are often too deep. The rates depend strongly on those levels, so they're rougher than the peak. It's the total over all the ions that a collision gives, but leaves out excitation followed by autoionisation. Orbitals of like energies are listed together. Atoms beyond Ne have that basis uncontracted, and SBKJC core potentials, after Huo and Kim (Chem. Phys. Lett. 319, 576). Ionisation from those cores is left out.", "on_G₀W₀'s_levels": "The same sum, on ωB97X-D3(BJ)'s orbitals in that basis, with their binding energies from PySCF's G₀W₀ (density-fitted, by analytic continuation), and with no level moved. Each estimates a band of the photoelectron spectrum, without spin–orbit coupling, though beyond about 20 eV a real band often breaks up into satellites. Levels that DFT puts deeper than 40 eV only keep DFT's energies, and are marked so. A level's make-up is Löwdin's, in the free atoms' orbitals.", "dipole_and_polarisability": "ωB97M-V without its VV10 term, in PySCF, with all electrons in x2c-TZVPPall and diffuse functions. The polarisability is the electronic part alone, from the dipole in small static fields."}, "checks_against_measurements": ["On 1 measured peak cross section of a transition metal's compound, BEB on Hartree–Fock's levels is off by 0.30 Å² (2.0%), but that is too few to judge. BEB on G₀W₀'s levels is off by 9.7%.", "The rates, and the cross sections away from the peak, aren't checked.", "On 23 measured first photoelectron bands of transition metals' compounds (mostly closed shells), G₀W₀ is off by a mean of 0.25 eV (2.6%) and at most 0.7 eV, which passes the limit of 5% that was set beforehand. Their deeper levels aren't checked.", "On 16 measured polarisabilities (of hydrides, halides, three metallocenes and OsO4), ωB97M-V is off by a mean of 0.31 Å³ (3.6%), which passes the limit of 6% that was set beforehand, as do its trends. It had no case like this one, so this counts as unchecked."], "vertical_ionisation_energy_eV": {"ωB97M-V": 7.96, "PBE0-D3(BJ)": 7.54, "r²SCAN-D4": 7.23, "B2GP-PLYP-D3(BJ)": 7.92}, "Hartree–Fock_orbitals_[binding_eV,kinetic_eV,electrons]": [[9.3, 39.8, 2], [9.4, 39.9, 4, "moved to the ionisation energy"], [11.8, 33.0, 4], [12.0, 41.9, 2], [12.5, 37.8, 4], [13.9, 33.7, 6], [14.5, 37.0, 4], [14.7, 29.3, 6], [15.4, 41.9, 2], [16.2, 33.5, 6], [16.8, 27.5, 10], [17.2, 27.8, 2], [19.2, 25.7, 2], [22.3, 39.9, 6], [25.8, 36.7, 6], [31.7, 47.3, 6], [34.2, 72.4, 2], [41.4, 40.6, 6], [68.4, 27.7, 2], [306.1, 436.0, 12], [422.3, 601.9, 6], [558.3, 794.4, 2]], "BEB_cross_section_Å²": {"8 eV": 0.0156, "10 eV": 0.922, "12 eV": 2.0, "15 eV": 4.69, "20 eV": 11.5, "30 eV": 21.8, "50 eV": 30.6, "70 eV": 32.7, "100 eV": 32.0, "200 eV": 25.6, "500 eV": 15.1, "1000 eV": 9.14}, "its_peak": {"eV": 76, "Å²": 32.7}, "BEB_rate_coefficient_for_Maxwellian_electrons_m³_per_s": {"kT = 2 eV": {"value": 1.2e-15, "with_the_methods'_highest_and_lowest_ionisation_energies": [1.2e-15, 1.7e-15]}, "kT = 3 eV": {"value": 7.6e-15, "with_the_methods'_highest_and_lowest_ionisation_energies": [7.6e-15, 9.5e-15]}, "kT = 5 eV": {"value": 4.4e-14, "with_the_methods'_highest_and_lowest_ionisation_energies": [4.4e-14, 5e-14]}, "kT = 10 eV": {"value": 2.2e-13, "with_the_methods'_highest_and_lowest_ionisation_energies": [2.2e-13, 2.4e-13]}}, "on_G₀W₀'s_levels": {"G₀W₀_levels_[binding_eV,kinetic_eV,electrons,make-up]": [[8.3, 41.2, 6, "65% N 2p"], [10.7, 39.4, 4, "38% O 2p, 35% H 1s"], [10.8, 43.5, 2, "47% N 2p, 20% C 2p"], [11.3, 39.0, 4, "34% N 2p, 24% H 1s"], [12.9, 33.7, 6, "43% C 2p, 32% H 1s"], [13.1, 34.9, 4, "34% O 2p, 22% H 1s"], [13.7, 45.5, 2, "54% O 2p"], [13.8, 28.4, 6, "57% C 2p, 37% H 1s"], [15.0, 34.1, 6, "49% C 2p, 27% N 2p"], [15.4, 28.1, 10, "50% C 2p, 25% H 1s"], [15.8, 27.8, 2, "48% C 2p, 23% H 1s"], [17.4, 22.6, 2, "36% Si 3s, 33% H 1s"], [19.7, 41.0, 6, "32% H 1s, 23% C 2p"], [22.8, 37.9, 6, "47% C 2s, 31% H 1s"], [26.9, 47.9, 6, "40% N 2s, 28% C 2s"], [28.5, 73.2, 2, "74% O 2s"], [36.1, 40.3, 6, "93% Zr 4p"], [60.0, 27.7, 2, "95% Zr 4s", "DFT's"], [280.1, 435.5, 12, "99% C 1s", "DFT's"], [391.3, 601.4, 6, "100% N 1s", "DFT's"], [522.0, 793.8, 2, "100% O 1s", "DFT's"]], "BEB_cross_section_Å²": {"10 eV": 0.896, "12 eV": 2.42, "15 eV": 6.1, "20 eV": 14.4, "30 eV": 26.0, "50 eV": 35.3, "70 eV": 37.2, "100 eV": 36.1, "200 eV": 28.6, "500 eV": 16.7, "1000 eV": 10.1}, "its_peak": {"eV": 73, "Å²": 37.3}, "BEB_rate_coefficient_for_Maxwellian_electrons_m³_per_s": {"kT = 2 eV": 1.3e-15, "kT = 3 eV": 9.2e-15, "kT = 5 eV": 5.4e-14, "kT = 10 eV": 2.7e-13}, "agreement": "Its first level, at 8.22 eV, is 3% above ωB97M-V's vertical ionisation energy. Its peak is 14% above that on Hartree–Fock's levels, and its rate at kT = 3 eV is 21% above theirs."}, "in_ωB97M-V": {"dipole_moment_D": 1.84, "mean_polarisability_Å³": 26.7}, "atoms_in_ωB97X-D3(BJ)_Å": "Zr 0.000 0.000 0.000; C 2.703 1.315 1.109; N 1.702 0.274 1.074; C 1.902 -0.765 2.067; H 2.485 2.075 0.342; H 2.738 1.822 2.094; H 3.717 0.917 0.909; H 1.886 -0.368 3.101; H 1.099 -1.525 2.003; H 2.862 -1.300 1.924; C 1.331 -2.560 -1.394; N 0.239 -1.640 -1.173; C -0.980 -1.999 -1.875; H 1.618 -2.608 -2.463; H 2.217 -2.239 -0.824; H 1.074 -3.590 -1.076; H -1.361 -2.994 -1.575; H -1.783 -1.268 -1.657; H -0.842 -2.004 -2.975; C -0.283 1.797 -2.637; N -0.266 1.613 -1.204; C -0.587 2.814 -0.455; H -0.047 0.848 -3.143; H 0.463 2.548 -2.963; H -1.274 2.141 -2.998; H 0.143 3.627 -0.635; H -1.596 3.204 -0.696; H -0.575 2.609 0.633; Si -2.848 -0.415 2.180; O -1.563 -0.231 1.211; H -3.294 0.898 2.727; H -3.992 -1.017 1.438; H -2.525 -1.307 3.330", "run_times": ["ωB97X-D3(BJ) relaxations of a neutral species, with its vibrations, and its single points in four functionals and with spin–orbit coupling, and its ions at that structure, its Hartree–Fock orbitals and its dipole in small fields, in PySCF (33 atoms): 3,044 s on 16 vCPUs (AMD EPYC).", "ωB97X-D3(BJ) single points of a neutral and its cation, with the neutral's Hartree–Fock orbitals and G0W0 levels, in PySCF (33 atoms): 663 s on 16 vCPUs (Intel Xeon)."]}